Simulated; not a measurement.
{"formula": "FeNbS5", "space_group": "P2_1/m", "property": "band gap", "method": {"name": "HSE06, without phonons or spin–orbit coupling", "program": "dft", "known_error": "In our tests HSE06 left no gap in two magnets that are measured to have one of about 1 eV or more."}, "notes": ["The calculation keeps the crystal's symmetry, so it could miss a gap that needs orbitals or charges to order, or atoms to pair.", "The remaining notes are on the crystal's structure and ground state.", "Without a U, r²SCAN+rVV10 can turn an insulating sulfide or selenide with moments into a metal, as r²SCAN did GaV₄S₈ in our tests, though most such metals had no gap in HSE06 either.", "r²SCAN+rVV10 can give a metal moments that are too large, or that the real one lacks, and can choose the wrong order."], "values": {"band_gap_eV": 0.0}, "structure": {"cell": {"a": 8.706, "b": 3.371, "c": 10.166, "beta": 116.69}, "sites": [["Fe", "2e", 0.0731, 0.25, 0.4137], ["Nb", "2e", 0.7751, 0.25, 0.8599], ["S", "2e", 0.0094, 0.25, 0.1301], ["S", "2e", 0.1426, 0.25, 0.6568], ["S", "2e", 0.3454, 0.25, 0.0257], ["S", "2e", 0.4648, 0.25, 0.2529], ["S", "2e", 0.733, 0.25, 0.5918]], "relaxed_in": "r²SCAN+rVV10", "starting_structure": "a guess, made by putting other elements into a known structure and scaling its cell"}, "ground_state": {"method": "r²SCAN+rVV10", "program": "dft", "energy_above_hull_meV_per_atom": 84, "band_gap_eV": 0.0, "magnetic_order": "antiferromagnetic"}, "notes_on_the_results": {"notes": ["The valence and conduction bands overlap, by at least 0.32 eV."]}, "run_times": {"this_property": ["HSE06 single point with band energies, 2 runs (28 atoms, 30 k-points, bands at 13 k-points, spin-polarised): 17 min each on 32 vCPUs (AMD EPYC).", "PBEsol+U single point, 2 runs (28 atoms, 10 k-points, spin-polarised): 17 to 18 s each on 4 vCPUs (AMD EPYC).", "PBEsol+U search for the lowest filling of the orbitals (28 atoms, 10 k-points, spin-polarised, light settings): 26 s on 4 vCPUs (AMD EPYC).", "Together these used 18 vCPU-hours."]}}